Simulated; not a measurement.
{"formula": "Ba6Ge2N", "space_group": "P2_1/c", "property": "relaxed structure and formation energy", "method": {"name": "r²SCAN", "program": "dft", "known_error": "On alloys and other crystals with few anions or none in our tests, it missed measured formation enthalpies by 0.05 eV per atom and volumes by 1.5% on average. Its competing phases and elements may have used any of our builds. Put on one zero, their energies agreed within 0.13 meV per atom in nine of ten, but about one magnetic run in fifty ended in another state."}, "notes": ["A learned potential took the relaxation's first steps, and DFT finished it. No distortion of lower symmetry was looked for, except any that an order of spins or orbitals brings, so the crystal may be unstable against one.", "A label such as Ba1 counts that element's sites, in the structure's order.", "The formation energy is relative to bcc Ba, diamond Ge and N₂ molecules.", "Our list of phases has no other structure of this formula, so none was compared.", "Its gap is called direct or indirect in the zone of the magnetic cell, which is twice as large as the crystal's primitive cell and folds its bands.", "r²SCAN can choose the wrong magnetic order, or give one to a crystal that really has none."], "values": {"formation_energy_eV_per_atom": -0.624, "energy_above_hull_meV_per_atom": 0, "cohesive_energy_eV_per_atom": 3.38, "band_gap_eV": 0.69, "gap_is_direct": false, "least_direct_gap_eV": 0.74, "density_g_per_cm3": 4.8, "volume_Å3_per_atom": 37.81, "magnetic_order": "antiferromagnetic", "kind_of_order_is_decided_in_this_method": true, "net_moment_μB_per_formula_unit": 0.0, "dimensions_of_bonding": 3, "is_polar": false, "nearest_neighbours_Å": {"Ba–N": 2.71, "Ba–Ge": 3.32}, "neighbours": {"Ba1": "1 N at 2.77 Å and 3 Ge (1 at 3.35, 1 at 3.68 and 1 at 3.81 Å)", "Ba2": "1 N at 2.71 Å, 3 Ge (1 at 3.32, 1 at 3.62 and 1 at 3.92 Å) and 4 Ba at 3.78 to 3.89 Å", "Ba3": "1 N at 2.71 Å and 2 Ge at 3.35 and 3.41 Å", "Ge": "8 Ba at 3.32 to 3.92 Å [1 more Ba at 4.47 Å]", "N": "6 Ba (4 at 2.71 and 2 at 2.77 Å) [NBa₆ octahedron]"}, "lowest_mixture_of_other_formulas": [{"formula": "Ba2Ge", "space_group": "Pnma", "share_of_atoms": 0.667, "formation_energy_eV_per_atom": -0.64, "structure_is_from": "the Materials Project"}, {"formula": "Ba2N", "space_group": "R-3m", "share_of_atoms": 0.333, "formation_energy_eV_per_atom": -0.59, "structure_is_from": "the Materials Project"}], "energy_above_that_mixture_meV_per_atom": -1}, "structure": {"cell": {"a": 7.669, "b": 8.044, "c": 13.432, "beta": 124.77}, "sites": [["Ba", "4e", 0.1335, 0.2107, 0.451], ["Ba", "4e", 0.2355, 0.6828, 0.4485], ["Ba", "4e", 0.3304, 0.0269, 0.2363], ["Ge", "4e", 0.2282, 0.0635, 0.748], ["N", "2a", 0, 0, 0]], "relaxed_in": "r²SCAN", "before_relaxation": {"source": "a calculated one from the Alexandria database", "space_group": "P2_1/c", "cell": {"a": 7.709, "b": 8.218, "c": 13.54, "beta": 124.64}, "sites": [["Ba", "4e", 0.1259, 0.2075, 0.4487], ["Ba", "4e", 0.2365, 0.6771, 0.4453], ["Ba", "4e", 0.3359, 0.0302, 0.2362], ["Ge", "4e", 0.2235, 0.0723, 0.7467], ["N", "2a", 0, 0, 0]]}}, "notes_on_the_results": {"notes": ["The hull is built from a list of measured and predicted phases of these elements, in the same method. Most of those were relaxed by a learned potential and then loosely by DFT, which in a few left the potential's cell as it was. Unlike the crystal, the competing phases and elements weren't searched for opposed orders of spins that no one atom holds, which could lower some of them.", "The relaxed crystal is itself among the listed phases, one from Alexandria.", "Each spin is spread over several atoms or lies between them. The spin density's absolute value adds up to 0.97 μB per formula unit, and the moments within atomic spheres, without their signs, to 0.15. The state that counts as parallel spins has a net moment of 1.00 μB per formula unit."]}, "run_times": {"relaxation_and_ground_state": ["The learned potential PET-MAD, first guess at the structure, which DFT may not use (18 atoms): 16 s on 4 vCPUs (AMD EPYC).", "r²SCAN single point, 2 runs (18 atoms): 21 s (36 k-points, light settings) and 46 s (18 k-points, spin-polarised) on 4 vCPUs (AMD EPYC).", "r²SCAN single point, 11 runs (18 atoms, 36 k-points, spin-polarised, light settings): 7 to 26 s each on 16 vCPUs (AMD EPYC), summing to 3.2 min.", "r²SCAN relaxation, 6 runs (18 atoms): from 23 s (60 k-points, spin-polarised, 2 steps) to 47 s (36 k-points, spin-polarised, 7 steps) on 16 vCPUs (AMD EPYC), summing to 3.1 min.", "r²SCAN single point, 27 runs (spin-polarised): from 12 s (18 atoms, 8 k-points, light settings) to 16 min (36 atoms, 30 k-points) on 4 vCPUs, summing to 54 min.", "r²SCAN single point, 4 runs (36 atoms, spin-polarised): from 48 s (30 k-points) to 19 min (80 k-points) on 16 vCPUs (Intel Xeon), summing to 35 min.", "r²SCAN relaxation (36 atoms, 30 k-points, spin-polarised, 2 steps): 2.0 min on 16 vCPUs (Intel Xeon).", "r²SCAN single point with band energies, 2 runs (36 atoms, 30 k-points, spin-polarised): 3.5 min (bands at 40 k-points) and 9.2 min (bands at 67 k-points) on 16 vCPUs (Intel Xeon).", "Together these used 19 vCPU-hours."]}}